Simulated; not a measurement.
{"formula": "La2Co2Al", "space_group": "C2/c", "property": "electric field gradients and quadrupole couplings", "method": {"name": "r²SCAN", "program": "dft", "known_error": "In our tests on 74 crystals, none a known magnet or with a U, 83 quadrupole couplings lay typically 10% from the measured ones, but small ones can be far off, and in four salts with nearly degenerate d orbitals Fe's Mössbauer splittings were mostly 1.6 to 3 times too large."}, "notes": ["The gradients are for atoms at rest. Vzz is the tensor's principal value of largest size. A coupling is the size of eQVzz/h, for the isotope's tabulated quadrupole moment Q (Stone, IAEA, INDC(NDS)-0833, 2021).", "The gradients are those of the magnetic state, whose order, uneven filling of the orbitals or slight distortion can give a site a gradient or an asymmetry that the structure's symmetry forbids. Where it makes a site's atoms differ, the largest is given. An NQR line leaves out the hyperfine field of that order, which would split it.", "The remaining notes are on the crystal's structure and ground state.", "r²SCAN puts the magnetic metals Cr, Fe and Co too low in energy beside many of their compounds, so one that has been made can seem unstable, most of all where that element is among its competing phases.", "r²SCAN can give a metal moments that are too large, or that the real one lacks, and can choose the wrong order."], "caution": "Some of these results are doubtful; see the notes after them.", "values": {"sites": {"La": {"Vzz_1e21_V_per_m2": -12.4, "asymmetry": 0.89, "isotope": "139La", "quadrupole_coupling_size_MHz": 61.9, "highest_NQR_line_MHz": 12.1}, "Co": {"Vzz_1e21_V_per_m2": 0.79, "asymmetry": 0.74, "isotope": "59Co", "quadrupole_coupling_size_MHz": 7.99, "highest_NQR_line_MHz": 1.61}, "Al": {"Vzz_1e21_V_per_m2": -1.72, "asymmetry": 0.22, "Vzz_axis": "towards a neighbouring Co", "isotope": "27Al", "quadrupole_coupling_size_MHz": 6.08, "highest_NQR_line_MHz": 1.81}}}, "structure": {"cell": {"a": 9.517, "b": 5.791, "c": 7.835, "beta": 105.07}, "sites": [["La", "8f", 0.1448, 0.1465, 0.1481], ["Co", "8f", 0.1439, 0.3515, 0.5105], ["Al", "4e", 0, 0.6174, 0.25]], "relaxed_in": "r²SCAN", "starting_structure": "a calculated one from the Alexandria database"}, "ground_state": {"method": "r²SCAN", "program": "dft", "energy_above_hull_meV_per_atom": 117, "magnetic_order": "antiferromagnetic"}, "notes_on_the_results": {"notes": ["By Löwdin's projections, Al's p orbital along the axis of Vzz holds 0.87 electrons, and the two across it 0.76 each on average. These counts move charge from anions to cations, so they compare only between sites with like neighbours, and to about 0.03 electron. In our tests an imbalance of under 0.2 electron followed the gradient poorly.", "At La and Co, a coarser mesh of k-points may change the gradient by up to a quarter, or by 0.04 × 10²¹ V/m² where it is small.", "Where the asymmetry is near 1, Vzz's sign and axis say little.", "The remaining notes are on the crystal's structure and ground state.", "Learned potentials relaxed some other structures of this formula and put them higher, and DFT didn't calculate them, so one may still be lower."]}, "run_times": {"this_property": ["r²SCAN single point with electric field gradients, 2 runs (20 atoms, spin-polarised): 1.9 min (240 k-points) and 4.6 min (480 k-points) on 16 vCPUs (AMD EPYC).", "r²SCAN single point (20 atoms, 250 k-points, spin-polarised): 2.7 min on 16 vCPUs (AMD EPYC).", "Together these used 2.4 vCPU-hours."]}}